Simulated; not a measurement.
{"formula": "Hg3Br5F", "space_group": "P-1", "property": "relaxed structure and formation energy", "method": {"name": "r²SCAN+rVV10", "program": "dft", "known_error": "On crystals of molecules or chains in our tests, it missed measured formation enthalpies by 0.07 eV per atom and volumes by 3% on average. Its competing phases and elements may have used any of our builds. Put on one zero, their energies agreed within 0.13 meV per atom in nine of ten, but about one magnetic run in fifty ended in another state."}, "notes": ["The values with spin–orbit coupling rest on a further run, with no atom moved. All the others leave it out.", "The hull is built from a list of measured and predicted phases of these elements, in the same method. Most of those were relaxed by a learned potential and then loosely by DFT, which in a few left the potential's cell as it was.", "A label such as Hg1 counts that element's sites, in the structure's order.", "The formation energy is relative to solid Hg, solid Br₂ and F₂ molecules.", "The gap of a halide in r²SCAN+rVV10 is typically 25 to 35% too narrow, by our tests."], "caution": "Some of these results are doubtful; see the notes after them.", "structure": {"cell": {"a": 7.938, "b": 9.153, "c": 8.206, "alpha": 91.95, "beta": 106.05, "gamma": 110.18}, "sites": [["Hg", "1a", 0, 0, 0], ["Hg", "1e", 0.5, 0.5, 0], ["Hg", "2i", 0.0228, 0.3496, 0.3385], ["Hg", "2i", 0.3526, 0.0746, 0.7631], ["Br", "2i", 0.0905, 0.433, 0.7294], ["Br", "2i", 0.1549, 0.1394, 0.3846], ["Br", "2i", 0.2, 0.8375, 1.0339], ["Br", "2i", 0.4168, 0.5761, 0.2518], ["Br", "2i", 0.365, 0.8491, 0.6077], ["F", "2i", 0.2817, 0.2059, 0.9243]], "relaxed_in": "r²SCAN+rVV10", "before_relaxation": {"source": "a calculated one from the Alexandria database", "space_group": "P-1", "cell": {"a": 7.669, "b": 9.917, "c": 10.963, "alpha": 100.56, "beta": 103.42, "gamma": 110.69}, "sites": [["Hg", "1a", 0, 0, 0], ["Hg", "1e", 0.5, 0.5, 0], ["Hg", "2i", 0.0042, 0.332, 0.3638], ["Hg", "2i", 0.3784, 0.0859, 0.8089], ["Br", "2i", 0.0785, 0.4531, 0.6687], ["Br", "2i", 0.1232, 0.1286, 0.3621], ["Br", "2i", 0.1809, 0.8375, 0.9769], ["Br", "2i", 0.3815, 0.5901, 0.1766], ["Br", "2i", 0.4158, 0.9051, 0.6427], ["F", "2i", 0.2954, 0.2028, 0.9485]]}}, "values": {"formation_energy_eV_per_atom": -0.68, "energy_above_hull_meV_per_atom": 49, "cohesive_energy_eV_per_atom": 1.85, "band_gap_eV": 2.16, "gap_is_direct": false, "least_direct_gap_eV": 2.21, "density_g_per_cm3": 6.37, "volume_Å3_per_atom": 29.57, "magnetic_order": "none", "formation_energy_with_spin_orbit_eV_per_atom": -0.673, "band_gap_with_spin_orbit_eV": 2.12, "least_direct_gap_with_spin_orbit_eV": 2.16, "dimensions_of_bonding": 1, "is_polar": false, "nearest_neighbours_Å": {"Hg–F": 2.07, "Hg–Br": 2.44}, "neighbours": {"Hg1": "4 Br (2 at 2.49 and 2 at 3.10 Å) and 2 F at 2.62 Å", "Hg2": "4 Br (2 at 2.48 and 2 at 3.23 Å) and 2 F at 2.59 Å", "Hg3": "6 Br (2 at 2.47 to 2.48 and 4 at 3.12 to 3.38 Å, the nearest two 174° apart)", "Hg4": "1 F at 2.07 Å and 5 Br (1 at 2.44 and 4 at 3.11 to 3.33 Å) [1 more Br at 3.64 Å]", "Br1 and Br2": "3 Hg (1 at 2.47 to 2.48 and 2 at 3.10 to 3.25 Å)", "Br3": "4 Hg (1 at 2.49 and 3 at 3.16 to 3.33 Å)", "Br4": "3 Hg (1 at 2.48, 1 at 3.11 and 1 at 3.38 Å)", "Br5": "2 Hg at 2.44 and 3.15 Å (87° apart)", "F": "3 Hg (1 at 2.07, 1 at 2.59 and 1 at 2.62 Å)"}, "shortest_distances_of_other_pairs_Å": {"Hg–Hg": 3.72}, "lowest_mixture_of_other_formulas": [{"formula": "HgBr2", "space_group": "Cmc2_1", "share_of_atoms": 0.833, "formation_energy_eV_per_atom": -0.542, "structure_is_from": "the Materials Project"}, {"formula": "HgF2", "space_group": "Pnma", "share_of_atoms": 0.167, "formation_energy_eV_per_atom": -1.662, "structure_is_from": "the Materials Project"}], "energy_above_that_mixture_meV_per_atom": 49}, "notes_on_the_results": {"notes": ["DFT reaches this structure both by itself and after a learned potential has taken the relaxation's first steps. No distortion of lower symmetry was looked for, except any that an order of spins or orbitals brings, so the crystal may be unstable against one.", "The crystal's relaxation moved far from the starting structure.", "Through its 4 to 6 Br and 0 to 2 F, each Hg shares edges with 2 to 4 Hg, and corners with 5 to 8 Hg (Hg–F/Br–Hg 120 to 143°).", "The strongest bonds, judged by their lengths, form chains and separate HgBr₂ groups, and the shortest contact between those is Hg–Br at 3.10 Å.", "The HgF₂ in the mixture lies 8 meV per atom below a measured form, which is in space group Fm-3m (COD 1010580).", "No moments survive from a start with parallel spins.", "The band gap is indirect, from the zone-boundary point k = (0, 0.5, 0) to Γ. The least direct gap lies at Γ. Here k is in the reciprocal axes of the conventional cell."]}, "run_times": {"relaxation_and_ground_state": ["The learned potential PET-MAD, first guess at the structure, which DFT may not use (18 atoms): 12 s on 4 vCPUs (Intel Xeon).", "r²SCAN+rVV10 single point, 3 runs (18 atoms): from 6 s (12 k-points) to 44 s (18 k-points, spin-polarised) on 4 vCPUs, summing to 84 s.", "r²SCAN+rVV10 relaxation, 4 runs (18 atoms): from 8 s (12 k-points, 2 steps) to 81 s (18 k-points, 12 steps) on 4 vCPUs, summing to 2.8 min.", "r²SCAN+rVV10 relaxation (18 atoms, 80 k-points, 2 steps): 13 s on 16 vCPUs (AMD EPYC).", "r²SCAN+rVV10 single point with band energies, 2 runs (18 atoms, 18 k-points): 44 s (bands at 106 k-points) and 44 s (bands at 14 k-points) on 4 vCPUs.", "r²SCAN+rVV10+SOC single point with band energies (18 atoms, 12 k-points, bands at 13 k-points): 3 s on one H100 GPU.", "Together these used 27 vCPU-minutes and 3 s of an H100."]}}